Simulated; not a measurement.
{"formula": "Ba4SrBi3O12", "space_group": "Im-3m", "property": "relaxed structure and formation energy", "method": {"name": "r²SCAN", "program": "dft", "known_error": "On oxides and halides in our tests, it missed measured formation enthalpies by 0.07 eV per atom and volumes by 1% on average. Its competing phases and elements may have used any of our builds. Put on one zero, their energies agreed within 0.13 meV per atom in nine of ten, but about one magnetic run in fifty ended in another state."}, "notes": ["A learned potential took the relaxation's first steps, and DFT finished it. No distortion of lower symmetry was looked for, except any that an order of spins or orbitals brings, so the crystal may be unstable against one.", "The values with spin–orbit coupling rest on a further run, with no atom moved. All the others leave it out. In our tests on four compounds of Pb, formation energies lay 0.12 eV per atom below measured enthalpies on average without the coupling, and 0.03 below with it.", "The hull is built from a list of measured and predicted phases of these elements, in the same method. Most of those were relaxed by a learned potential and then loosely by DFT, which in a few left the potential's cell as it was.", "Without spin–orbit coupling, which lowers free atoms of Tl, Pb, Bi and Po, the cohesive energy is too high.", "The states at the Fermi level are averaged over about 0.1 eV.", "A label such as O1 counts that element's sites, in the structure's order.", "The formation energy is relative to bcc Ba, fcc Sr (ferromagnetic in r²SCAN, unlike the real metal; the moments lower that metal by about 8 meV per Sr atom), rhombohedral Bi and O₂ molecules."], "caution": "Some of these results are doubtful; see the notes after them.", "structure": {"cell": {"a": 8.73}, "sites": [["Ba", "8c", 0.25, 0.25, 0.25], ["Sr", "2a", 0, 0, 0], ["Bi", "6b", 0, 0.5, 0.5], ["O", "12d", 0.25, 0, 0.5], ["O", "12e", 0.2664, 0, 0]], "relaxed_in": "r²SCAN", "before_relaxation": {"source": "a calculated one from the Alexandria database", "space_group": "Im-3m", "cell": {"a": 8.852}, "sites": [["Ba", "8c", 0.25, 0.25, 0.25], ["Sr", "2a", 0, 0, 0], ["Bi", "6b", 0, 0.5, 0.5], ["O", "12d", 0.25, 0, 0.5], ["O", "12e", 0.2651, 0, 0]]}}, "values": {"formation_energy_eV_per_atom": -2.115, "energy_above_hull_meV_per_atom": 35, "cohesive_energy_eV_per_atom": 4.66, "band_gap_eV": 0.0, "states_at_fermi_level_per_eV_per_atom": 0.14, "unenhanced_sommerfeld_coefficient_mJ_per_K2_per_mol_of_atoms": 0.34, "density_g_per_cm3": 7.27, "volume_Å3_per_atom": 16.63, "magnetic_order": "none", "formation_energy_with_spin_orbit_eV_per_atom": -2.045, "band_gap_with_spin_orbit_eV": 0.0, "states_at_fermi_level_with_spin_orbit_per_eV_per_atom": 0.15, "dimensions_of_bonding": 3, "is_polar": false, "nearest_neighbours_Å": {"Bi–O": 2.04, "Sr–O": 2.33, "Ba–O": 3.09}, "neighbours": {"Ba": "12 O at 3.09 Å [BaO₁₂ cuboctahedron]", "Sr": "6 O at 2.33 Å [SrO₆ octahedron]", "Bi": "6 O (2 at 2.04 and 4 at 2.18 Å) [BiO₆ octahedron]", "O1": "2 Bi at 2.18 Å (180° apart) and 4 Ba at 3.09 Å", "O2": "1 Bi at 2.04 Å, 1 Sr at 2.33 Å and 4 Ba at 3.09 Å"}, "shortest_distances_of_other_pairs_Å": {"Ba–Sr": 3.78, "Ba–Bi": 3.78}, "lowest_mixture_of_other_formulas": [{"formula": "Ba3SrBi2O9", "space_group": "C2", "share_of_atoms": 0.75, "formation_energy_eV_per_atom": -2.187, "structure_is_from": "our own calculations"}, {"formula": "BaBiO3", "space_group": "C2/m", "share_of_atoms": 0.25, "formation_energy_eV_per_atom": -1.995, "structure_is_from": "the Materials Project"}], "energy_above_that_mixture_meV_per_atom": 23}, "notes_on_the_results": {"notes": ["Through its 12 O, Ba shares faces with 6 Ba, 2 Sr and 6 Bi, and corners with 12 Ba. Through its 6 O, Sr shares faces with 8 Ba, and corners with 6 Bi. Through its 6 O, Bi shares faces with 8 Ba, and corners with 2 Sr and 4 Bi (Bi–O–Bi 180°).", "The crystal lies 35 meV per atom above another structure of this formula, one built by analogy with a form of Ba₄PbBi₃O₁₂, in space group C2/m. That structure has a formation energy of −2.151 eV per atom and 16.5 Å³ per atom, and is listed with 20 atoms in its primitive cell. On its own mesh of k-points, that structure's gap is zero in r²SCAN.", "The relaxed crystal is itself among the listed phases, one from Alexandria.", "No moments survive from a start with parallel spins.", "Its Fermi level lies about 1.1 eV above a gap of about 1.0 eV, with 1 electron between them for every 20 atoms.", "By the formula's charges, its Bi has a partly filled s shell, so in the real crystal those ions may split into two valences and open a gap. In our tests BaBiO₃, SrBiO₃ and BiO₂ were metals with one Bi site, but had gaps in lower forms with two."]}, "run_times": {"relaxation_and_ground_state": ["The learned potential PET-MAD, first guess at the structure, which DFT may not use (20 atoms): 12 s on 4 vCPUs (Intel Xeon).", "r²SCAN single point, 3 runs (20 atoms): from 6 s (4×4×4 k-mesh, light settings) to 10 s (4×4×4 k-mesh, spin-polarised, light settings) on 4 vCPUs, summing to 24 s.", "r²SCAN single point (20 atoms, 7×7×7 k-mesh): 3 s on one H100 GPU.", "r²SCAN relaxation (20 atoms, 5×5×5 k-mesh, 5 steps): 14 s on 4 vCPUs (Intel Xeon Platinum 8488C).", "r²SCAN single point with band energies (20 atoms, 6×6×6 k-mesh, bands at 47 k-points): 26 s on 4 vCPUs (Intel Xeon 6975P-C).", "r²SCAN single point with density of states (20 atoms, 4×4×4 k-mesh, 8×8×8 k-mesh for the density of states): 21 s on 4 vCPUs (Intel Xeon Platinum 8375C).", "r²SCAN+SOC single point with density of states (20 atoms, 4×4×4 k-mesh, 8×8×8 k-mesh for the density of states): 13 s on 16 vCPUs (AMD EPYC).", "Together these used 9.9 vCPU-minutes and 3 s of an H100."]}}